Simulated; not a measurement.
{"formula": "W2As3", "space_group": "C2/m", "property": "vacancy", "of": {"defect": "W vacancy", "site": ["W", "4i", 0.2522, 0, 0.1274], "charge": 0}, "method": {"name": "r²SCAN supercell, relaxed in a fixed cell", "program": "dft", "known_error": "In 25 pure metals the vacancy's energy was 0.3 eV from the measured one on average and up to 1.1 eV off; no alloy or metallic compound was checked, and of magnetic compounds only two oxides, whose O vacancies were 0.3 and 0.9 eV too high."}, "notes": ["It is in a supercell of 50 atoms that repeats every 9.6 Å.", "In the compound the chemical potential of W is at most its element's, and wherever it is lower, the vacancy costs less by as much.", "An element's sites are numbered in the order in which the structure lists them.", "The values leave out spin–orbit coupling."], "structure": {"cell": {"a": 13.346, "b": 3.319, "c": 9.612, "beta": 124.82}, "sites": [["W", "4i", 0.1529, 0, 0.3727], ["W", "4i", 0.2522, 0, 0.1274], ["As", "4i", 0.0854, 0, 0.8135], ["As", "4i", 0.3752, 0, 0.4542], ["As", "4i", 0.3942, 0, 0.8688]], "relaxed_in": "r²SCAN", "starting_structure": "a calculated one from the Materials Project"}, "values": {"formation_energy_with_its_atom_put_in_its_element_eV": 1.75, "the_same_with_no_atom_moved_eV": 2.06, "element_as": "bcc W (space group Im-3m)", "change_of_net_moment_muB": 0.0}, "ground_state": {"method": "r²SCAN", "program": "dft", "energy_above_hull_meV_per_atom": 0, "magnetic_order": "none"}, "notes_on_the_results": {"notes": ["Of the sites that DFT relaxed, the cheapest is W2.", "Relaxing moves the nearest atoms: 6 As by between 0.09 Å inwards and 0.04 Å outwards; 2 W by 0.01 Å outwards.", "A learned potential (PET-OMat) gave DFT its first guesses, and found no other low minimum by pushing the atoms around this vacancy. Also relaxed: W1, 0.21 eV higher (its largest move is As's 0.17 Å). That comparison is only on the relaxation's coarser k-points."]}, "run_times": {"this_property": ["The learned potential PET-OMat, relaxations of a supercell with a vacancy (49 atoms, 2 defect positions): 35 s on 16 vCPUs (AMD EPYC).", "r²SCAN relaxation in a fixed cell, 3 runs (3×3×3 k-mesh): from 54 s (49 atoms, 6 steps) to 2.1 min (49 atoms, 7 steps) on 16 vCPUs, summing to 5.0 min.", "r²SCAN single point, 8 runs: from 37 s (49 atoms, 3×3×3 k-mesh) to 3.0 min (49 atoms, 168 k-points) on 16 vCPUs (Intel Xeon), summing to 13 min.", "r²SCAN single point (10 atoms, 135 k-points): 18 s on 4 vCPUs (Intel Xeon).", "Together these used 4.9 vCPU-hours.", "Its runs, timed or not, include those on the perfect crystal, but not any shared ones behind its element's energy."]}}